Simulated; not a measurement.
{"formula": "SrRuF6", "space_group": "P-1", "property": "magnetic ground state among collinear orders", "method": {"name": "r²SCAN", "program": "dft", "known_error": "On insulators without a U in our tests, it told rightly whether a magnet has a net moment or is an antiferromagnet in 124 of 135, missed measured ordered moments by 0.4 μB on average, and gave an order to 9 of 22 that really have none. Its competing phases and elements may have used any of our builds. Put on one zero, their energies agreed within 0.13 meV per atom in nine of ten, but about one magnetic run in fifty ended in another state."}, "notes": ["The moments are spins alone, and a site's is that within a sphere whose radius is about 0.4 of its atom's shortest bond. That holds only a third to three quarters of a 4d or 5d ion's spin.", "A label such as F1 counts that element's sites, in the structure's order."], "caution": "Some of these results are doubtful; see the notes after them.", "structure": {"cell": {"a": 4.637, "b": 4.672, "c": 4.894, "alpha": 97.51, "beta": 97.85, "gamma": 98.33}, "sites": [["Sr", "1a", 0, 0, 0], ["Ru", "1h", 0.5, 0.5, 0.5], ["F", "2i", 0.1634, 0.2628, 0.573], ["F", "2i", 0.2541, 0.5612, 0.1649], ["F", "2i", 0.4369, 0.8401, 0.7456]], "relaxed_in": "r²SCAN", "starting_structure": "a calculated one from the Open Quantum Materials Database"}, "values": {"magnetic_order": "ferromagnetic", "kind_of_order_is_decided_in_this_method": false, "net_moment_μB_per_formula_unit": 2.0, "magnetisation_T": 0.23, "site_moments_μB": {"Ru": 1.16, "F1": 0.1, "F2": 0.04, "F3": 0.03}, "list_of_orders_from_another_structure_or_filling": [{"order": "spins opposed in all of the Ru–Ru pairs at 4.64 Å, none at 4.67 Å and none at 4.89 Å", "energy_meV_per_magnetic_atom": -0.3}, {"order": "parallel spins", "energy_meV_per_magnetic_atom": 0}, {"order": "spins opposed in all of the Ru–Ru pairs at 4.64 Å, all at 4.67 Å and all at 4.89 Å", "energy_meV_per_magnetic_atom": 0.1}, {"order": "spins opposed in none of the Ru–Ru pairs at 4.64 Å, none at 4.67 Å and all at 4.89 Å", "energy_meV_per_magnetic_atom": 0.2}]}, "ground_state": {"method": "r²SCAN", "program": "dft", "energy_above_hull_meV_per_atom": 0}, "notes_on_the_results": {"notes": ["By their coarse meshes of k-points, the list's energies can be several meV off.", "The runs in the list of orders had another structure, spin state or filling of the orbitals than the ground state, so their energies don't measure the coupling of its spins.", "The lowest orders that were compared lie within 1 meV per magnetic atom of each other, so in this method the crystal would order only below about 10 K, if at all, unless other pairs of spins couple more strongly.", "The crystal's relaxation began in space group R-3 with 8 atoms in the primitive cell, and didn't keep that symmetry.", "The magnetic order is undecided, since the lowest states are too close to rank with confidence. One of them has opposed spins and no net moment, and the values are for another.", "No state is clearly lower than this one, of those found from 17 collinear starts. The list's distances and energies, per Ru, are from rougher runs with fewer k-points, on one structure close to the final one. With the two compared states relaxed and with the full k-points, the best other state lies 0.3 meV per Ru lower. That is so slight that parallel spins are shown by convention. In the rougher runs, an opposed order at +0.1 meV per Ru has a gap in r²SCAN that is 0.16 eV wider than parallel spins'. The list leaves out further states, from +0.2 up.", "The starting structure's symmetry leaves electrons in a partly filled degenerate level, so strains that split it were tried too, and led to this state.", "Parallel spins gain 381 meV per Ru on leaving the crystal's symmetry, under which the electrons share a degenerate level's orbitals equally. That comes from filling some of those orbitals rather than others, together with the distortion, and mostly from the filling if the atoms hardly move.", "Without a U, the gap in r²SCAN of a compound with moments on an open d shell can be several times too narrow.", "The ground state leaves out spin–orbit coupling, which is strong on Ru, and can change or remove the moments, and with them the order and any gap."]}}